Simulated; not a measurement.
{"formula": "SrGd2F8", "space_group": "C2/m", "property": "orbital make-up of the electronic states", "method": {"name": "r²SCAN, with Löwdin's projections of the states", "program": "our DFT code", "known_error": "In our tests on 61 crystals, our DFT code and VASP agreed within 0.05 eV on a centre and 1 point on a share nine times in ten, but another choice of orbitals often changes a share by 10 to 60% of itself, and typically moves a centre by 0.1 eV, or by 0.3 for an early metal's d and 0.7 for a metal's p."}, "notes": ["Our DFT code projects the states on free atoms' orbitals, made orthogonal by Löwdin's method, and our own script averages over energy, so counts and shares are approximate.", "A shell's centre is the mean energy of the middle 80% of its filled states, over all its element's atoms, and its marks are the means around their 10% and 90% points. Its count includes its share of the bonds, so a formally empty shell has one too.", "What a shell has below the lowest energy that is counted, as in the 2s bands of N, O and F, is left out, so its count can be short.", "r²SCAN puts Gd's filled 4f states about 3 eV too high, and its empty ones too low.", "Energies are from the valence-band top, and states are counted down to −12 eV. A shell may have gaps between its marks, so its centre is a mean and needn't be a level. Weight in a distant band can pull a mark far out, and the centre too.", "The shares of the highest filled and the lowest empty state are means over any states that are degenerate with them. Those within 0.3 eV can differ, since a flatter band nearby can outweigh that state.", "The rest of the states lies in shells that aren't named, such as most elements' outer s, or in no orbital, as between the atoms. Most metals' empty p shells aren't projected on, so their neighbours' counts and shares take in part of that weight.", "The empty d shell of Sr is projected on for the shares, and not for the counts.", "The d shells of Sr and Gd are wide enough to take in part of the neighbours' states, so their weight in the filled states can be too high.", "These states are calculated without spin–orbit coupling, which would split Gd 4f.", "The remaining notes are on the crystal's structure and ground state.", "The gap of a halide in r²SCAN is typically 25 to 35% too narrow, by our tests.", "r²SCAN can choose the wrong magnetic order, or give one to a crystal that really has none."], "caution": "The crystal's structure or ground state is in some doubt; see the notes after the results.", "structure": {"cell": {"a": 6.989, "b": 10.38, "c": 4.256, "beta": 102.39}, "sites": [["Sr", "2a", 0, 0, 0], ["Gd", "4h", 0, 0.3217, 0.5], ["F", "4g", 0, 0.2433, 0], ["F", "4i", 0.3752, 0, 0.201], ["F", "8j", 0.1885, 0.1343, 0.5729]], "relaxed_in": "r²SCAN", "starting_structure": "a calculated one, made by putting other elements into a structure from the Materials Project or the Crystallography Open Database and relaxing it with the learned potential PET-OMat"}, "values": {"filled_shells": {"Gd 5d": {"electrons_per_atom": 0.9, "centre_eV": -2.54, "lower_mark_eV": -3.2, "upper_mark_eV": -1.3}, "Gd 4f": {"electrons_per_atom": 7.1, "centre_eV": -0.71, "lower_mark_eV": -1.7, "upper_mark_eV": -0.3}, "F 2p": {"electrons_per_atom": 5.6, "centre_eV": -1.69, "lower_mark_eV": -2.9, "upper_mark_eV": -0.5}}, "shares_within_0.3_eV_of_the_valence_band_top_percent": {"F 2p": 51, "Gd 4f": 48, "Gd 5d": 1, "the rest": 1}, "shares_within_0.3_eV_of_the_conduction_band_bottom_percent": {"Gd 4f": 98, "F 2p": 1}, "shares_of_the_highest_filled_state_percent": {"F 2p": 58, "Gd 4f": 41, "Gd 5d": 1}, "shares_of_the_lowest_empty_state_percent": {"Gd 4f": 99, "F 2p": 1, "the rest": 1}}, "ground_state": {"method": "r²SCAN", "program": "our DFT code", "energy_above_hull_meV_per_atom": 26, "magnetic_order": "antiferromagnetic", "kind_of_order_is_decided_in_this_method": false}, "notes_on_the_results": {"notes": ["The remaining notes are on the crystal's structure and ground state.", "The magnetic order is undecided, since the lowest states are too close to rank with confidence.", "The gap depends on the order: in r²SCAN and on the same k-points, another state, with a net moment of 14.0 μB per formula unit, has a gap that is 0.11 eV narrower."]}, "run_times": {"this_property": ["Our DFT code, r²SCAN single point with density of states, 2 runs (11 atoms, 150 k-points, 1,300-point k-mesh for the density of states, spin-polarised): 2.2 to 2.5 min each on 16 vCPUs (Intel Xeon).", "Of these, the runs added for the analysis of the shells (methods run: r²SCAN) used 40 vCPU-minutes.", "Of these, the runs added for the analysis of the band edges (methods run: r²SCAN) used 35 vCPU-minutes.", "A calculation may also rest on runs that weren't added for it."]}}